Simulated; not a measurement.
{"formula": "Pd4AgBi", "space_group": "C2/m", "property": "a calculation that gave no result", "of": {"calculation": "a search for hops in a learned potential", "settings": {"ion": "Pd", "by": "interstitial"}}, "method": {"name": "a search for hops in a learned potential, for the crystal as relaxed in r²SCAN", "program": "UPET 0.3.1, and the DFT code"}, "structure": {"cell": {"a": 9.084, "b": 4.013, "c": 5.871, "beta": 109.39}, "sites": [["Pd", "4i", 0.3303, 0, 0.161], ["Pd", "4i", 0.3347, 0, 0.6726], ["Ag", "2a", 0, 0, 0], ["Bi", "2c", 0, 0, 0.5]], "relaxed_in": "r²SCAN", "starting_structure": "a calculated one from the Alexandria database"}, "ground_state": {"method": "r²SCAN", "program": "dft", "energy_above_hull_meV_per_atom": 38, "magnetic_order": "none"}, "notes_on_the_results": {"notes": ["No barrier is given for interstitial Pd, since the search in the learned potential failed to reach the saddle of a hop that may decide the barrier, and a second search, in PET-OMat, gave no sound path either. So DFT had no sound path to calculate. The search ran in the learned potential PET-MAD, in a supercell of 48 atoms that repeats every 9.1 Å, with the crystal's lattice held. The interstitial and its saddles were then relaxed again in a cell of 288 atoms (18.2 Å), whose energies are given. The interstitial can rest in several forms. Form A is a pair of Pd atoms 2.42 Å apart that share one Pd2 site. Form B, which is 0.13 eV higher, is a pair of Pd atoms 2.42 Å apart that share one Pd2 site. Form C, which is as low, is spread out, with 3 Pd atoms off their sites in place of 2, whose sites span 2.86 Å. Form D, which is 0.13 eV higher, is a pair of Pd atoms 2.38 Å apart that share one Pd1 site. Energies are counted from the interstitial's lowest form. The interstitial's lowest hops are one from form B to form B, in which 3 atoms move together, by 2.34, 0.90 and 0.90 Å, with its saddle at 0.18 eV (0.36 in the smaller cell); one from form A to form A, in which 3 atoms move together, by 1.73, 1.22 and 1.22 Å, at 0.20 eV (0.39 in the smaller cell); one from form A to form C, in which 4 atoms move, but not in step, by 1.99, 1.50, 1.22 and 1.07 Å, at 0.20 eV (0.39 in the smaller cell); one from form C to form B, in which 4 atoms move together, by 1.62, 1.52, 1.41 and 0.99 Å, at 0.21 eV; one from form A to form B, in which the interstitial only turns in place, 2 atoms moving by 1.49 and 1.38 Å, at 0.23 eV in the smaller cell. A saddle that is given only for the smaller cell couldn't be followed into the larger. Of 40 candidate hops, 16 were followed to a saddle, and 4 of those proved to be several hops in a row. The search dropped 4 of the 40 beforehand, for lying over about 5 eV halfway or for sliding to another resting place. As the potential relaxes them, without DFT, the hops that it followed to a saddle cross the crystal along b at 0.18 eV, which fails a check and may be far off. That figure doesn't count as a value. Halfway along, and roughly relaxed by the potential in the smaller cell, one hop whose saddle wasn't reached lies at 0.39 eV. The search broke down there, so that is no result. The search was then repeated with PET-OMat as the potential. As the potential relaxes them, without DFT, the hops that it followed to a saddle cross the crystal along b at 0.25 eV, which fails a check and may be far off. That figure doesn't count as a value. Halfway along, and roughly relaxed by the potential in the smaller cell, one hop whose saddle wasn't reached lies at 0.30 eV. The search broke down there, so that is no result. Every barrier, place, length and energy here, but the perfect crystal's, comes from structures that the learned potential relaxed and DFT didn't. Fixed settings of the search for hops, unless a run says otherwise: BFGS relaxes the defect's forms to 0.015 eV/Å or for 150 steps, whichever comes first. Each hop is first relaxed halfway along, in up to 5 of the roomiest ways past the atoms in between. Only hops that may bear on a barrier, and a few more, get a band, by one of those ways. Another way gets one only if its middle lies below that band's top, so a lower way can be missed. A band starts with 5 to 9 images between its ends, and has springs of 1 eV/Å² and the improved tangent. FIRE moves it to 0.3 eV/Å or for 25 steps, and then, with its top image climbing and looser limits for the others, to 0.04 eV/Å or for 80 steps. A band that passes a resting place is split there. A top image that hasn't settled is then moved on its own, by BFGS. A hop is given up if its ends relax to other places, if over 0.12 eV/Å is left on its top image, or if an atom jumps over 2.2 Å between images. In a larger cell BFGS relaxes each form and saddle to 0.01 eV/Å or for 110 steps, with a saddle kept from moving along its unstable mode, or along its band if none is found. It counts as lost there if its fastest atom's distance to one of its 4 nearest neighbours changes by over 0.3 Å. Any band still running 120 minutes into the search is stopped, and so is any relaxation at 180 minutes. Fixed settings of the denser bands in PET-MAD: up to 12 hops that still have no saddle, and may decide the easiest path or the barrier that was asked for, get such bands from two starts, and keep the lower. Those have 7 to 35 images between their ends, whatever number the run has set, and springs of 5 eV/Å². FIRE moves them whole for up to 250 steps, and only then do their top images climb, by BFGS. They are given up 220 minutes into the search, and in this potential the search's other two limits on time are 180 minutes longer than usual. Within one search, any second potential only recalculates the energies, with no atom moved, and its figures aren't given here."]}, "run_times": {"this_calculation": ["The learned potential PET-MAD, relaxations and nudged elastic bands for an interstitial's hops, then single points of the smaller cell in PET-OMat (49 atoms, at least 16 paths, minima and saddles relaxed again with 289 atoms): 21 min on 16 vCPUs (AMD EPYC).", "The learned potential PET-OMat, relaxations and nudged elastic bands for an interstitial's hops, then single points of the smaller cell in PET-MAD (49 atoms, at least 22 paths, minima and saddles relaxed again with 289 atoms): 22 min on 16 vCPUs (AMD EPYC).", "Together these used 12 vCPU-hours."]}}